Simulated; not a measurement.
{"formula": "CaAg2GaF8", "space_group": "P2/m", "property": "electric field gradients and quadrupole couplings", "method": {"name": "r²SCAN", "program": "dft", "known_error": "In our tests on 74 crystals, none a known magnet or with a U, 83 quadrupole couplings lay typically 10% from the measured ones, but small ones can be far off, and in four salts with nearly degenerate d orbitals Fe's Mössbauer splittings were mostly 1.6 to 3 times too large."}, "notes": ["The gradients are for atoms at rest. Vzz is the tensor's principal value of largest size. A coupling is the size of eQVzz/h, for the isotope's tabulated quadrupole moment Q (Stone, IAEA, INDC(NDS)-0833, 2021). A site's number counts its element's sites in the structure's order.", "The gradients are those of the magnetic state, whose order, uneven filling of the orbitals or slight distortion can give a site a gradient or an asymmetry that the structure's symmetry forbids. Where it makes a site's atoms differ, the largest is given. An NQR line leaves out the hyperfine field of that order, which would split it.", "The remaining notes are on the crystal's structure and ground state.", "r²SCAN can choose the wrong magnetic order, or give one to a crystal that really has none."], "caution": "The crystal's structure or ground state is in some doubt; see the notes after the results.", "structure": {"cell": {"a": 4.952, "b": 6.7, "c": 5.233, "beta": 94.07}, "sites": [["Ag", "2i", 0, 0.2645, 0], ["Ca", "1g", 0.5, 0, 0.5], ["Ga", "1h", 0.5, 0.5, 0.5], ["F", "2m", 0.1347, 0, 0.2265], ["F", "2n", 0.1801, 0.5, 0.2725], ["F", "4o", 0.3631, 0.2888, 0.6954]], "relaxed_in": "r²SCAN", "starting_structure": "a calculated one from the Alexandria database"}, "values": {"sites": {"Ag": {"Vzz_1e21_V_per_m2": -10.5, "asymmetry": 0.32}, "Ca": {"Vzz_1e21_V_per_m2": 4.68, "asymmetry": 0.0, "isotope": "43Ca", "quadrupole_coupling_size_MHz": 4.62, "highest_NQR_line_MHz": 0.99}, "Ga": {"Vzz_1e21_V_per_m2": -2.47, "asymmetry": 0.58, "Vzz_axis": "along b", "isotope": "69Ga", "quadrupole_coupling_size_MHz": 10.2, "highest_NQR_line_MHz": 5.39}, "F1": {"Vzz_1e21_V_per_m2": 9.6, "asymmetry": 0.36}, "F2": {"Vzz_1e21_V_per_m2": 10.3, "asymmetry": 0.76}, "F3": {"Vzz_1e21_V_per_m2": 8.77, "asymmetry": 0.39}}}, "ground_state": {"method": "r²SCAN", "program": "dft", "energy_above_hull_meV_per_atom": 55, "magnetic_order": "ferromagnetic", "kind_of_order_is_decided_in_this_method": false}, "notes_on_the_results": {"notes": ["By Löwdin's projections, Ga's p orbital along the axis of Vzz holds 0.38 electrons, and the two across it 0.36 each on average. These counts move charge from anions to cations, so they compare only between sites with like neighbours, and to about 0.03 electron. In our tests an imbalance of under 0.2 electron followed the gradient poorly.", "The remaining notes are on the crystal's structure and ground state.", "The magnetic order is undecided, since the lowest states are too close to rank with confidence.", "Without a U, the gap in r²SCAN of a compound with moments on an open d shell can be several times too narrow."]}, "run_times": {"this_property": ["r²SCAN single point with electric field gradients (12 atoms, 256 k-points, spin-polarised): 17 s on 16 vCPUs (AMD EPYC).", "r²SCAN single point (12 atoms, 256 k-points, spin-polarised): 29 s on 16 vCPUs (AMD EPYC).", "Together these used 12 vCPU-minutes."]}}